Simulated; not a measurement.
{"formula": "Ir2FeGa", "space_group": "P4/mmm", "property": "Mössbauer parameters", "of": {"nucleus": "193Ir"}, "method": {"name": "r²SCAN", "program": "dft", "known_error": "These runs use the DFT code's usual PAW data, as the ground state did."}, "notes": ["The hyperfine field rests on the calculated magnetic order, leaves out its orbital and dipolar parts, which can be as large, and isn't given as a value. It has hardly been tested at this nucleus, and may be several times off.", "Spin–orbit coupling is left out, which can move the gradients at and beside Ir. In our tests it moved some heavy elements' by next to nothing, and Bi's in Bi₂Se₃ by over half.", "The gradients are those of the magnetic state, whose order, uneven filling of the orbitals or slight distortion can give a site a gradient or an asymmetry that the structure's symmetry forbids.", "The remaining notes are on the crystal's structure and ground state.", "r²SCAN puts the magnetic metals Cr, Fe and Co too low in energy beside many of their compounds, so one that has been made can seem unstable, most of all where that element is among its competing phases.", "r²SCAN can give a metal moments that are too large, or that the real one lacks, and can choose the wrong order."], "structure": {"cell": {"a": 3.021, "c": 5.994}, "sites": [["Ir", "2g", 0, 0, 0.2502], ["Fe", "1c", 0.5, 0.5, 0], ["Ga", "1d", 0.5, 0.5, 0.5]], "relaxed_in": "r²SCAN", "starting_structure": "a calculated one from the Open Quantum Materials Database"}, "values": {"sites": {"Ir": {"isomer_shift_mm_per_s": -0.68, "quadrupole_splitting_mm_per_s": -0.38, "Vzz_1e21_V_per_m2": -2.46, "asymmetry": 0, "Vzz_axis": "along c", "contact_hyperfine_field_T": null}}}, "ground_state": {"method": "r²SCAN", "program": "dft", "energy_above_hull_meV_per_atom": 22, "magnetic_order": "ferromagnetic"}, "notes_on_the_results": {"notes": ["The parameters are for atoms at rest. Velocities are for the γ ray of 73 keV. The splitting has the sign of eQVzz, for the ground level's tabulated quadrupole moment Q of +751 mb (Stone, IAEA, INDC(NDS)-0833, 2021).", "At Ir the calculation gives a contact hyperfine field of −102.2 T, counted as positive along the crystal's net spin moment.", "By Löwdin's projections in the DFT code, Ir's d orbitals hold 8.15 electrons, and dxy + dx²−y² − (dxz + dyz)/2 − dz² is −0.01, with z along the axis of Vzz. These counts move charge from anions to cations, so they compare only between sites with like neighbours, and to about 0.03 electron. A positive imbalance makes Vzz more positive, but uneven p orbitals, which aren't counted, often outweigh it.", "The isomer shift is against Ir metal, from the density at the nucleus by a straight line that is fitted to the measured shifts of 7 sites. So few sites make the known error itself unsure, and five of them are complex ions, which we calculated in salts of our own choice.", "The remaining notes are on the crystal's structure and ground state.", "The crystal lies 22 meV per atom above another structure of this formula, one from the Materials Project in space group Fm-3m."]}, "run_times": {"this_property": ["r²SCAN single point with electric field gradients (4 atoms, 17,576 k-points, spin-polarised): 61 s on 16 vCPUs (Intel Xeon).", "r²SCAN single point with electric field gradients on a coarser k-mesh as a check (4 atoms, 7,056 k-points, spin-polarised): 4.3 min on 4 vCPUs (Intel Xeon).", "r²SCAN single point (4 atoms, 3,872 k-points, spin-polarised): 1.7 min on 4 vCPUs (Intel Xeon).", "Together these used 40 vCPU-minutes."]}}